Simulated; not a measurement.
{"formula": "ScNiSn", "space_group": "Pnma", "property": "relaxed structure and formation energy", "method": {"name": "r²SCAN", "program": "dft", "known_error": "On alloys and other crystals with few anions or none in our tests, it missed measured formation enthalpies by 0.05 eV per atom and volumes by 1.5% on average."}, "notes": ["The values with spin–orbit coupling rest on a further run, with no atom moved. All the others leave it out.", "The hull is built from a list of measured and predicted phases of these elements, in the same method. Most of those were relaxed by a learned potential and then loosely by DFT, which in a few left the potential's cell as it was.", "In our tests the cohesive energies of 22 transition metals missed by 0.4 eV per atom on average, and a compound carries its elements' errors in proportion.", "The states at the Fermi level are averaged over about 0.1 eV.", "r²SCAN puts grey tin, the reference for Sn, about 0.1 eV per atom too far below white tin, the metal (against the real difference in Mehl et al., arXiv:2010.07168). So a metal's formation energy can be about 0.1 eV too high for each Sn atom, as our fit to measured intermetallics also finds, with a wide scatter. That changes its energy above the hull only where elemental Sn is a competing phase."], "structure": {"cell": {"a": 6.663, "b": 4.343, "c": 7.458}, "sites": [["Sc", "4c", 0.0114, 0.25, 0.2097], ["Ni", "4c", 0.2963, 0.25, 0.9177], ["Sn", "4c", 0.1997, 0.25, 0.5885]], "relaxed_in": "r²SCAN", "before_relaxation": {"source": "a measured one from the Crystallography Open Database", "space_group": "Pnma", "cell": {"a": 6.625, "b": 4.333, "c": 7.536}, "sites": [["Sc", "4c", 0.038, 0.25, 0.215], ["Ni", "4c", 0.302, 0.25, 0.931], ["Sn", "4c", 0.2161, 0.25, 0.592]]}}, "values": {"formation_energy_eV_per_atom": -0.647, "energy_above_hull_meV_per_atom": 0, "cohesive_energy_eV_per_atom": 4.63, "band_gap_eV": 0.0, "states_at_fermi_level_per_eV_per_atom": 0.44, "unenhanced_sommerfeld_coefficient_mJ_per_K2_per_mol_of_atoms": 1.05, "density_g_per_cm3": 6.84, "volume_Å3_per_atom": 17.99, "magnetic_order": "none", "formation_energy_with_spin_orbit_eV_per_atom": -0.647, "band_gap_with_spin_orbit_eV": 0.0, "states_at_fermi_level_with_spin_orbit_per_eV_per_atom": 0.44, "dimensions_of_bonding": 3, "is_polar": false, "nearest_neighbours_Å": {"Ni–Sn": 2.52, "Sc–Ni": 2.89}, "neighbours": {"Sc": "6 Ni (1 at 2.89, 2 at 2.96 and 3 at 3.13 Å), 6 Sn (2 at 2.99, 3 at 3.04 and 1 at 3.09 Å) and 2 Sc at 3.39 Å", "Ni": "4 Sn (2 at 2.52, 1 at 2.54 and 1 at 2.69 Å) and 6 Sc (1 at 2.89, 2 at 2.96 and 3 at 3.13 Å)", "Sn": "4 Ni (2 at 2.52, 1 at 2.54 and 1 at 2.69 Å) and 6 Sc (2 at 2.99, 3 at 3.04 and 1 at 3.09 Å)"}, "shortest_distances_of_other_pairs_Å": {"Sn–Sn": 3.68, "Ni–Ni": 3.69}, "lowest_mixture_of_other_formulas": [{"formula": "Sc2Ni3Sn2", "space_group": "R3m", "share_of_atoms": 0.778, "formation_energy_eV_per_atom": -0.606, "structure_is_by_analogy": true}, {"formula": "ScSn", "space_group": "I4_1/amd", "share_of_atoms": 0.222, "formation_energy_eV_per_atom": -0.695, "structure_is_by_analogy": true}], "energy_above_that_mixture_meV_per_atom": -21}, "measured": ["Measured at an unlisted temperature: a = 6.625 Å, b = 4.333 Å and c = 7.536 Å (Izvestiya Akademii Nauk SSSR, Neorganicheskie Materialy 25, 597, 1989; COD 1522179). The relaxed volume is 0.2% smaller. In the measured cell, the relaxed fractional coordinates put every atom within 0.19 Å of its measured place.", "Measured: volume 18.03 Å³/atom (diffraction)."], "notes_on_the_results": {"notes": ["DFT reaches this structure both by itself and after a learned potential has taken the relaxation's first steps. No distortion of lower symmetry was looked for, except any that an order of spins or orbitals brings, so the crystal may be unstable against one.", "The formation energy is relative to hcp Sc (ferromagnetic in r²SCAN, unlike the real metal; the moments lower it by about 40 meV per atom), ferromagnetic fcc Ni and grey Sn.", "Another structure of this formula, one from the Materials Project in space group P-62m, lies 2 meV per atom above the crystal, which counts as a tie, and its volume is about 2% smaller.", "The relaxed crystal is itself among the listed phases, one from the Materials Project, and the Materials Project or the COD lists a sample in its space group.", "No lower state came from starting with parallel or opposed spins."]}, "run_times": {"relaxation_and_ground_state": ["r²SCAN single point, 9 runs (12 atoms): from 10 s (144 k-points, light settings) to 1.7 min (144 k-points, spin-polarised, light settings) on 4 vCPUs, summing to 8.5 min.", "r²SCAN single point, 3 runs (spin-polarised, light settings): from 17 s (12 atoms, 144 k-points) to 32 s (24 atoms, 72 k-points) on 16 vCPUs (AMD EPYC), summing to 75 s.", "r²SCAN relaxation (12 atoms, 200 k-points, 6 steps): 33 s on 16 vCPUs (AMD EPYC).", "r²SCAN relaxation (12 atoms, 72 k-points, 5 steps): 69 s on 4 vCPUs (Intel Xeon).", "r²SCAN single point with band energies (12 atoms, 224 k-points, bands at 198 k-points): 14 s on 16 vCPUs (AMD EPYC).", "r²SCAN single point with density of states (12 atoms, 108 k-points, 864-point k-mesh for the density of states): 9 s on 16 vCPUs (AMD EPYC).", "r²SCAN+SOC single point with density of states (12 atoms, 108 k-points, 864-point k-mesh for the density of states): 2.5 min on 16 vCPUs (AMD EPYC).", "Together these used 1.9 vCPU-hours."]}}